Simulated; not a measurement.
{"formula": "C17H16N2", "space_group": "P-1", "property": "point defect", "of": {"defect": "O on N's site", "site": ["N", "2i", 0.1676, 0.8679, 0.1912]}, "method": {"name": "HSE06 supercell at one k-point, with the atoms held where r²SCAN+rVV10 left them after a search in PBEsol, and corrected for its size", "program": "VASP 6.6.1, with our DFT code for the band gap and the permittivities, and pydefect 0.10.1 for the correction"}, "notes": ["Charges from +1 to −1 were calculated, in a supercell of 140 atoms whose images lie 10.4 Å apart. There, at one mean-value k-point, away from Γ, VASP relaxed twelve defect structures with PBEsol, and then, with r²SCAN+rVV10, the best at each charge that the defect held. A relaxation stops, often at its first step in the second functional, once it is predicted to gain under 4 meV more in the first or 8 meV in the second, and that gain is counted. One that runs out of steps may have up to 50 meV left. The size correction (after Kumagai and Oba) uses a static permittivity of 2.7 to 3.6 by axis. Of two sites it is on the one that is lowest at a charge of +1, by 0.59 eV in PBEsol. Its other charges were started only there, and on another site its levels may differ.", "Only the nearest neighbours are listed, so longer bonds may be left out.", "The remaining notes are on the crystal's structure and ground state.", "In a crystal of molecules, the gap in r²SCAN+rVV10 was typically 35 to 45% narrower than by G₀W₀ in our tests."], "structure": {"cell": {"a": 7.842, "b": 8.358, "c": 9.931, "alpha": 82.32, "beta": 89.11, "gamma": 79.53}, "sites": [["C", "2i", 0.0334, 0.3086, 0.4294], ["C", "2i", 0.0175, 0.754, 0.6836], ["C", "2i", 0.0449, 0.7225, 0.4459], ["C", "2i", 0.1475, 0.848, 0.6713], ["C", "2i", 0.1803, 0.2139, 0.9666], ["C", "2i", 0.1766, 0.8158, 0.4332], ["C", "2i", 0.1972, 0.3761, 0.9703], ["C", "2i", 0.2272, 0.8778, 0.5472], ["C", "2i", 0.2529, 0.9122, 0.0635], ["C", "2i", 0.2574, 0.8536, 0.3002], ["C", "2i", 0.2729, 0.0882, 0.0575], ["C", "2i", 0.3091, 0.4137, 0.0644], ["C", "2i", 0.3867, 0.1259, 0.152], ["C", "2i", 0.4061, 0.289, 0.1527], ["C", "2i", 0.4272, 0.2543, 0.6216], ["C", "2i", 0.4419, 0.8776, 0.3005], ["C", "2i", 0.4367, 0.4236, 0.6601], ["H", "2i", 0.0059, 0.6752, 0.357], ["H", "2i", 0.0454, 0.269, 0.2197], ["H", "2i", 0.0929, 0.1842, 0.8936], ["H", "2i", 0.1351, 0.3816, 0.42], ["H", "2i", 0.1238, 0.4732, 0.8994], ["H", "2i", 0.1869, 0.9009, 0.7569], ["H", "2i", 0.1715, 0.8971, 0.9796], ["H", "2i", 0.3268, 0.9532, 0.5389], ["H", "2i", 0.3223, 0.5402, 0.0673], ["H", "2i", 0.2998, 0.2226, 0.6435], ["H", "2i", 0.3355, 0.5173, 0.6078], ["H", "2i", 0.3805, 0.8334, 0.0564], ["H", "2i", 0.4188, 0.4244, 0.7693], ["H", "2i", 0.4379, 0.542, 0.3667], ["H", "2i", 0.4488, 0.2552, 0.5122], ["H", "2i", 0.4976, 0.3145, 0.2241], ["N", "2i", 0.1676, 0.8679, 0.1912], ["N", "2i", 0.4936, 0.0045, 0.2375]], "relaxed_in": "r²SCAN+rVV10", "starting_structure": "a measured one from the Crystallography Open Database"}, "values": {"host_band_gap_eV": 3.58, "stable_charges": [1, 0, -1], "transition_levels": [{"charges": "+1/0", "above_valence_band_eV": 0.95, "below_conduction_band_eV": 2.63}, {"charges": "0/-1", "above_valence_band_eV": 3.47, "below_conduction_band_eV": 0.11}]}, "ground_state": {"method": "r²SCAN+rVV10", "program": "our DFT code", "energy_above_hull_meV_per_atom": 181, "magnetic_order": "none"}, "notes_on_the_results": {"notes": ["VASP then ran HSE06 on three of the defect's structures and on the perfect cell, with the atoms held. Those are the states that were stable in r²SCAN or might become so, and the hybrid hasn't tested any other charge. The valence-band top is the perfect cell's highest level, moved by r²SCAN's step from its k-point to the true top, and the gap of 3.6 eV is HSE06's by our DFT code.", "As the Fermi level rises through the gap, the defect's charge goes from +1 to 0, then −1. (+1/0) lies 0.95 eV above the valence-band top and 2.63 eV below the conduction-band bottom. (0/−1) lies 3.47 eV above the valence-band top and 0.11 eV below the conduction-band bottom.", "Counting from the valence-band top, the study from r²SCAN+rVV10's energies, in the same gap, has (+1/0) at 0.92 eV; (0/−1) at 3.33 eV.", "At a charge of +1, it has 2 C at 1.30 to 1.49 Å, where N had 2 C at 1.28 to 1.46 Å. At a charge of 0, with one unpaired electron and 44% of the atoms' spin on one C and one N, it has 2 C at 1.36 to 1.45 Å, where N had 2 C at 1.28 to 1.46 Å. At a charge of −1, it has 2 C at 1.41 to 1.44 Å, where N had 2 C at 1.28 to 1.46 Å, and lies 0.3 Å off the site.", "The level (0/−1) lies so near the conduction-band bottom that the charge −1 may not be stable. In the study in r²SCAN, the last electron at a charge of −1 is bound hardly more deeply, if at all, than one that traps itself in the perfect crystal, which gains perhaps 0.16 eV with its self-interaction avoided. So it may belong or pass to the host, and that charge may not be stable. HSE06 often makes so wide a gap too narrow, by a few tenths of an eV or, in the widest, by over 2 eV, so levels may lie further from one edge or both than is given, and one just inside the true gap may be missed.", "The remaining notes are on the crystal's structure and ground state.", "Its volume ends 7% smaller than in the measured structure from which it began. The calculation leaves out thermal and zero-point expansion."], "on_the_method": {"known_error": "Twenty donors' levels were 0.13 eV from measured ones on average, but the eight deeper than 0.1 eV were 0.3 off and the worst 1.2."}}, "run_times": {"this_property": ["Our DFT code, r²SCAN single point, 2 runs (70 atoms): 6 s (18 k-points) and 14 s (64 k-points) on 16 vCPUs (AMD EPYC).", "Our DFT code, r²SCAN single point with band energies, 3 runs (70 atoms): from 12 s (18 k-points, bands at 44 k-points) to 29 s (40 k-points, bands at 4 k-points) on 16 vCPUs, summing to 58 s.", "Our DFT code, HSE06 single point with band energies (70 atoms, 18 k-points, bands at 2 k-points): 5.7 min on 32 vCPUs (Intel Xeon).", "Our DFT code, r²SCAN DFPT Γ-point phonons, permittivity and Born charges with their ground state (70 atoms, 32 k-points, further k-points of its own for the field's response): 5.3 min on 16 vCPUs (Intel Xeon).", "pydefect, finite-size charge corrections, 13 runs: 2 to 4 s each on 4 vCPUs, summing to 31 s.", "Its runs, timed or not, include those on the perfect crystal, and the semilocal search for the defect's structures."]}}